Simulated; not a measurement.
{"material": "TaAl₃ on diamond(110)", "family": "contacts to diamond", "design": {"semiconductor": "diamond", "face": "(110)", "contact": "TaAl3", "termination": null}, "name": "TaAl₃ on diamond(110)", "semiconductor": "diamond", "semiconductor_face": "(110)", "contact": "TaAl3", "contact_structure": "relaxed from COD 4312726", "contact_space_group": "I4/mmm", "spin": "none, so any magnetic order is left out", "terminating_element": null, "segregated_element": null, "method": "Periodic cells of alternating semiconductor and contact, each with two interfaces and its own orientation of the contact, which takes the strain. The learned potential PET-MAD chose each cell's endings and arrangement. Our DFT code then relaxed all but the semiconductor's middle in r²SCAN (PAW, 480 eV). A barrier joins r²SCAN's Fermi level to the bulk's HSE06 band edges through the electrostatic potential in that middle, with spin–orbit coupling in the valence edge. It and the interface energy are means of the cell's two interfaces. The interface energy is against the bulk semiconductor and the strained contact, whose strain energy is the learned potential's, at the chemical potentials given, which are in the middle of any range that is left free, and against the pure element for any added atoms. That with no reservoir has each cell at the potentials that favour it least, of those that the two crystals allow. A relaxation has settled once its forces are under 0.12 eV/Å and the next step promises under 0.03 eV, or once they are under 0.35 eV/Å and two steps have gained under 0.03 eV.", "check_against_measurements": {"summary": "This method failed its comparison with measurements on such contacts. Against published hole barriers of 38 contacts on bare or terminated diamond, it was 0.62 eV off (root mean square), and 0.31 eV too high on average. The difference between two contacts or terminations was 0.66 eV off, which ties with the 0.67 eV of predicting none. Compounds and interface energies are unchecked. That comparison came before terminated faces were made to keep their order, and a rerun of most of those cases was no better. The calculated gap is 5.30 eV, against a measured 5.47 (as quoted by Baumann and Nemanich, Journal of Applied Physics 83, 2072, 1998). So these values are this method's, and aren't known to be a real contact's.", "properties": {}}, "notes": ["every interface is clean and at 0 K; the search lets the outer 3 to 4 Å of each crystal mix, which for a reactive metal can take up most or all of the contact, as that may be only 11 Å thick", "the search is short and can miss the lowest arrangement, and the barriers have no image lowering or band bending", "the k-mesh is shifted to leave out the zone's centre, so states at a band's very edge aren't sampled; a negative barrier means that the Fermi level lies in the band, and its size is rough", "VASP supplied the band edges' small steps from the k-mesh to the true extrema, and the spin–orbit shift"], "electron_barrier_eV": 4.41, "hole_barrier_eV": 0.89, "hse06_band_gap_eV": 5.3, "interface_energy_J_per_m2": 3.6, "interface_energy_with_no_reservoir_J_per_m2": 3.98, "values_are": "means over the cells", "cells_without_a_result": 0, "barrier_standard_error_eV": 0.1, "barrier_standard_error_is": "from the 0.14 eV by which such a contact's cells usually scatter", "chemical_potentials_against_the_elements_eV": {"C": 0.0, "Ta": -0.74, "Al": -0.25}, "cells": [{"contact_face": "(112)", "contact_strains_percent": [-0.2, -1.5], "area_angstrom2": 53.8, "formula": "C168Al36Ta8", "electron_barrier_eV": 4.49, "hole_barrier_eV": 0.81, "interface_energy_J_per_m2": 3.43, "k_mesh": [6, 4, 1], "largest_force_eV_per_angstrom": 0.303, "relaxation_settled": true, "thickest_mixed_layer_angstrom": 0.0, "contact_atoms": 44, "contact_atoms_over_3.6_angstrom_from_the_semiconductors": 32, "structure_from_the_learned_potential": {"lattice_angstrom": [[5.035, 0.0, 0.0], [0.0, 10.682, 0.0], [1.858, -3.024, 30.726]], "species": ["Al", "Ta", "Al", "Al", "Al", "Al", "Al", "Ta", "Al", "Al", "Al", "Al", "Al", "Al", "C", "C", "C", "C", "C", "C", "C", "C", "C", "C", "C", "C", "C", "C", "C", "C", "C", "C", "C", "C", "C", "C", "C", "C", "C", "C", "C", "C", "C", "C", "C", "C", "C", "C", "C", "C", "C", "C", "C", "C", "C", "C", "C", "C", "C", "C", "C", "C", "C", "C", "C", "C", "C", "C", "C", "C", "C", "C", "C", "C", "C", "C", "C", "C", "C", "C", "C", "C", "C", "C", "C", "C", "C", "C", "C", "C", "C", "C", "C", "C", "C", "C", "C", "C", "C", "C", "C", "C", "C", "C", "C", "C", "C", "C", "C", "C", "C", "C", "C", "C", "C", "C", "C", "C", "C", "C", "C", "C", "C", "C", "C", "C", "C", "C", "C", "C", "C", "C", "C", "C", "C", "C", "C", "C", "C", "C", "C", "C", "C", "C", "C", "C", "C", "C", "C", "C", "C", "C", "C", "C", "C", "C", "C", "C", "C", "C", "C", "C", "C", "C", "C", "C", "C", "C", "C", "C", "C", "C", "C", "C", "C", "C", "C", "C", "C", "C", "C", "C", "Al", "Al", "Al", "Al", "Al", "Al", "Ta", "Al", "Al", "Al", "Al", "Al", "Ta", "Al", "Al", "Al", "Al", "Al", "Al", "Al", "Ta", "Ta", "Al", "Al", "Al", "Al", "Al", "Al", "Ta", "Ta"], "cartesian_positions_angstrom": [[3.792, 9.091, -11.965], [1.234, 2.37, -12.006], [3.767, 3.743, -11.95], [3.775, 1.119, -11.951], [3.792, 6.484, -11.894], [1.285, 10.463, -11.858], [1.239, 5.046, -11.838], [1.248, 7.826, -11.922], [2.5, 8.962, -9.613], [0.03, 2.013, -9.626], [2.461, 2.034, -9.632], [0.018, 8.97, -9.575], [2.524, 5.558, -9.535], [0.004, 5.546, -9.506], [2.503, 10.664, -8.25], [-0.005, 10.669, -8.252], [2.519, 3.578, -8.21], [3.767, 0.856, -8.232], [-0.011, 3.584, -8.21], [1.251, 0.869, -8.204], [1.261, 4.446, -8.172], [2.516, 7.114, -8.172], [5.032, 7.114, -8.183], [3.775, 7.982, -8.164], [3.768, 4.452, -8.172], [1.256, 7.979, -8.132], [3.773, 1.779, -6.949], [1.26, 1.772, -6.933], [2.513, 2.668, -6.931], [0.003, 2.669, -6.936], [2.512, 9.793, -6.931], [5.032, 9.791, -6.933], [3.77, 8.908, -6.922], [1.256, 8.901, -6.908], [1.252, 5.34, -6.905], [5.032, 6.232, -6.904], [2.514, 6.222, -6.902], [3.776, 5.342, -6.902], [1.255, 0.887, -5.667], [3.772, 0.891, -5.674], [5.028, 0.004, -5.675], [2.515, 0.004, -5.672], [5.027, 7.122, -5.651], [1.259, 4.44, -5.663], [3.772, 8.017, -5.658], [5.029, 3.557, -5.663], [1.255, 8.008, -5.651], [2.517, 7.124, -5.659], [3.773, 4.45, -5.654], [2.521, 3.553, -5.66], [5.034, 9.792, -4.411], [1.256, 1.779, -4.409], [5.035, 6.224, -4.4], [3.777, 1.781, -4.41], [5.036, 2.665, -4.408], [2.514, 9.793, -4.409], [1.257, 8.904, -4.406], [3.774, 8.907, -4.403], [1.256, 5.334, -4.406], [2.51, 6.23, -4.402], [3.771, 5.342, -4.399], [2.516, 2.662, -4.401], [0.0, 7.121, -3.147], [3.777, 4.451, -3.147], [0.0, 0.0, -3.147], [3.777, 8.011, -3.147], [0.0, 3.561, -3.147], [3.777, 0.89, -3.147], [2.518, 7.121, -3.147], [1.259, 4.451, -3.147], [2.518, 0.0, -3.147], [1.259, 8.011, -3.147], [2.518, 3.561, -3.147], [1.259, 0.89, -3.147], [1.259, 8.902, -1.888], [0.0, 6.231, -1.888], [1.259, 1.78, -1.888], [0.0, 9.792, -1.888], [1.259, 5.341, -1.888], [0.0, 2.67, -1.888], [3.777, 8.902, -1.888], [2.518, 6.231, -1.888], [3.777, 1.78, -1.888], [2.518, 9.792, -1.888], [3.777, 5.341, -1.888], [2.518, 2.67, -1.888], [2.518, 0.0, -0.629], [1.259, 8.011, -0.629], [2.518, 3.561, -0.629], [1.259, 0.89, -0.629], [2.518, 7.121, -0.629], [1.259, 4.451, -0.629], [0.0, 0.0, -0.629], [3.777, 8.011, -0.629], [0.0, 3.561, -0.629], [3.777, 0.89, -0.629], [0.0, 7.121, -0.629], [3.777, 4.451, -0.629], [3.777, 1.78, 0.629], [2.518, 9.792, 0.629], [3.777, 5.341, 0.629], [2.518, 2.67, 0.629], [3.777, 8.902, 0.629], [2.518, 6.231, 0.629], [1.259, 1.78, 0.629], [0.0, 9.792, 0.629], [1.259, 5.341, 0.629], [0.0, 2.67, 0.629], [1.259, 8.902, 0.629], [0.0, 6.231, 0.629], [0.0, 3.561, 1.888], [3.777, 0.89, 1.888], [0.0, 7.121, 1.888], [3.777, 4.451, 1.888], [0.0, 0.0, 1.888], [3.777, 8.011, 1.888], [2.518, 3.561, 1.888], [1.259, 0.89, 1.888], [2.518, 7.121, 1.888], [1.259, 4.451, 1.888], [2.518, 0.0, 1.888], [1.259, 8.011, 1.888], [1.259, 5.341, 3.147], [0.0, 2.67, 3.147], [1.259, 8.902, 3.147], [0.0, 6.231, 3.147], [1.259, 1.78, 3.147], [0.0, 9.792, 3.147], [3.777, 5.341, 3.147], [2.518, 2.67, 3.147], [3.777, 8.902, 3.147], [2.518, 6.231, 3.147], [3.777, 1.78, 3.147], [2.518, 9.792, 3.147], [1.254, 4.455, 4.405], [3.769, 0.887, 4.403], [3.77, 4.45, 4.403], [5.032, 3.562, 4.402], [1.252, 0.889, 4.407], [2.51, 3.561, 4.401], [2.509, -0.003, 4.412], [3.777, 8.013, 4.41], [1.259, 8.014, 4.415], [2.517, 7.123, 4.409], [5.036, 7.123, 4.409], [5.03, 0.0, 4.407], [3.767, 1.773, 5.654], [2.51, 2.67, 5.657], [5.026, 2.668, 5.656], [1.261, 5.345, 5.664], [3.778, 5.339, 5.664], [1.251, 1.779, 5.662], [0.002, 6.235, 5.67], [3.77, 8.895, 5.676], [2.521, 6.235, 5.668], [2.512, 9.788, 5.681], [1.25, 8.902, 5.68], [5.027, 9.792, 5.675], [1.258, 4.453, 6.914], [3.771, 4.447, 6.916], [2.512, 3.551, 6.916], [3.776, 0.894, 6.922], [5.036, 3.559, 6.907], [1.258, 0.893, 6.931], [3.769, 8.013, 6.947], [5.035, 10.683, 6.936], [5.034, 7.123, 6.943], [2.516, 10.682, 6.944], [2.51, 7.114, 6.946], [1.258, 8.021, 6.959], [3.778, 1.806, 8.151], [1.26, 5.344, 8.182], [1.258, 1.813, 8.177], [2.52, 2.677, 8.196], [3.773, 5.336, 8.188], [5.032, 2.681, 8.188], [3.775, 8.92, 8.219], [2.515, 6.209, 8.229], [-0.001, 6.211, 8.222], [1.256, 8.941, 8.243], [5.026, 9.813, 8.257], [2.523, 9.812, 8.264], [0.007, 4.25, 9.513], [2.52, 4.226, 9.545], [5.02, 0.828, 9.58], [2.538, 0.832, 9.611], [2.566, 7.761, 9.631], [4.999, 7.778, 9.634], [3.774, 2.001, 11.92], [3.752, 10.039, 11.85], [3.798, 4.783, 11.835], [1.227, 3.339, 11.884], [1.25, 8.704, 11.961], [1.251, 6.079, 11.964], [3.786, 7.453, 12.02], [1.238, 0.727, 11.968], [0.222, 7.4, 14.254], [0.193, 2.061, 14.211], [2.703, 8.745, 14.238], [2.707, 3.398, 14.189], [2.71, 6.064, 14.241], [2.711, 0.731, 14.205], [0.189, 4.724, 14.184], [0.181, 10.081, 14.184], [1.66, 4.736, 16.51], [1.63, 10.08, 16.478], [4.167, 6.063, 16.527], [4.166, 0.731, 16.492], [4.168, 3.396, 16.531], [4.174, 8.734, 16.497], [1.648, 2.075, 16.543], [1.657, 7.401, 16.546]]}, "structure_relaxed_in_r2scan": {"lattice_angstrom": [[5.035, 0.0, 0.0], [0.0, 10.682, 0.0], [1.751, -2.922, 30.699]], "species": ["Al", "Ta", "Al", "Al", "Al", "Al", "Al", "Ta", "Al", "Al", "Al", "Al", "Al", "Al", "C", "C", "C", "C", "C", "C", "C", "C", "C", "C", "C", "C", "C", "C", "C", "C", "C", "C", "C", "C", "C", "C", "C", "C", "C", "C", "C", "C", "C", "C", "C", "C", "C", "C", "C", "C", "C", "C", "C", "C", "C", "C", "C", "C", "C", "C", "C", "C", "C", "C", "C", "C", "C", "C", "C", "C", "C", "C", "C", "C", "C", "C", "C", "C", "C", "C", "C", "C", "C", "C", "C", "C", "C", "C", "C", "C", "C", "C", "C", "C", "C", "C", "C", "C", "C", "C", "C", "C", "C", "C", "C", "C", "C", "C", "C", "C", "C", "C", "C", "C", "C", "C", "C", "C", "C", "C", "C", "C", "C", "C", "C", "C", "C", "C", "C", "C", "C", "C", "C", "C", "C", "C", "C", "C", "C", "C", "C", "C", "C", "C", "C", "C", "C", "C", "C", "C", "C", "C", "C", "C", "C", "C", "C", "C", "C", "C", "C", "C", "C", "C", "C", "C", "C", "C", "C", "C", "C", "C", "C", "C", "C", "C", "C", "C", "C", "C", "C", "C", "Al", "Al", "Al", "Al", "Al", "Al", "Ta", "Al", "Al", "Al", "Al", "Al", "Ta", "Al", "Al", "Al", "Al", "Al", "Al", "Al", "Ta", "Ta", "Al", "Al", "Al", "Al", "Al", "Al", "Ta", "Ta"], "cartesian_positions_angstrom": [[3.805, 9.007, -11.946], [1.246, 2.336, -12.011], [3.812, 3.685, -11.865], [3.795, 1.042, -11.924], [3.821, 6.38, -11.894], [1.283, 10.391, -11.733], [1.295, 5.004, -11.864], [1.253, 7.718, -11.914], [2.502, 9.022, -9.561], [0.041, 2.024, -9.563], [2.474, 2.023, -9.556], [0.018, 9.045, -9.543], [2.53, 5.604, -9.557], [0.017, 5.596, -9.552], [2.511, 10.673, -8.236], [0.008, 10.68, -8.232], [2.523, 3.569, -8.207], [3.776, 0.862, -8.224], [0.003, 3.567, -8.211], [1.26, 0.882, -8.195], [1.262, 4.437, -8.184], [2.521, 7.12, -8.188], [5.039, 7.111, -8.19], [3.782, 7.985, -8.181], [3.782, 4.437, -8.181], [1.26, 7.992, -8.164], [3.783, 1.779, -6.944], [1.26, 1.785, -6.926], [2.525, 2.669, -6.928], [0.001, 2.676, -6.929], [2.517, 9.791, -6.934], [5.038, 9.792, -6.934], [3.778, 8.908, -6.931], [1.26, 8.903, -6.919], [1.26, 5.349, -6.922], [5.035, 6.231, -6.918], [2.519, 6.233, -6.913], [3.777, 5.346, -6.916], [1.26, 0.891, -5.67], [3.778, 0.887, -5.674], [5.038, 0.002, -5.672], [2.519, 0.001, -5.672], [5.032, 7.119, -5.662], [1.258, 4.449, -5.666], [3.777, 8.011, -5.667], [5.039, 3.555, -5.661], [1.256, 8.007, -5.66], [2.519, 7.125, -5.657], [3.781, 4.442, -5.665], [2.517, 3.564, -5.671], [5.034, 9.792, -4.408], [1.263, 1.78, -4.406], [5.032, 6.231, -4.403], [3.772, 1.782, -4.409], [5.035, 2.665, -4.402], [2.516, 9.791, -4.407], [1.257, 8.901, -4.408], [3.775, 8.903, -4.409], [1.255, 5.342, -4.405], [2.516, 6.228, -4.403], [3.775, 5.339, -4.408], [2.517, 2.675, -4.412], [0.0, 7.121, -3.147], [3.777, 4.451, -3.147], [0.0, 0.0, -3.147], [3.777, 8.011, -3.147], [0.0, 3.561, -3.147], [3.777, 0.89, -3.147], [2.518, 7.121, -3.147], [1.259, 4.451, -3.147], [2.518, 0.0, -3.147], [1.259, 8.011, -3.147], [2.518, 3.561, -3.147], [1.259, 0.89, -3.147], [1.259, 8.902, -1.888], [0.0, 6.231, -1.888], [1.259, 1.78, -1.888], [0.0, 9.792, -1.888], [1.259, 5.341, -1.888], [0.0, 2.67, -1.888], [3.777, 8.902, -1.888], [2.518, 6.231, -1.888], [3.777, 1.78, -1.888], [2.518, 9.792, -1.888], [3.777, 5.341, -1.888], [2.518, 2.67, -1.888], [2.518, 0.0, -0.629], [1.259, 8.011, -0.629], [2.518, 3.561, -0.629], [1.259, 0.89, -0.629], [2.518, 7.121, -0.629], [1.259, 4.451, -0.629], [0.0, 0.0, -0.629], [3.777, 8.011, -0.629], [0.0, 3.561, -0.629], [3.777, 0.89, -0.629], [0.0, 7.121, -0.629], [3.777, 4.451, -0.629], [3.777, 1.78, 0.629], [2.518, 9.792, 0.629], [3.777, 5.341, 0.629], [2.518, 2.67, 0.629], [3.777, 8.902, 0.629], [2.518, 6.231, 0.629], [1.259, 1.78, 0.629], [0.0, 9.792, 0.629], [1.259, 5.341, 0.629], [0.0, 2.67, 0.629], [1.259, 8.902, 0.629], [0.0, 6.231, 0.629], [0.0, 3.561, 1.888], [3.777, 0.89, 1.888], [0.0, 7.121, 1.888], [3.777, 4.451, 1.888], [0.0, 0.0, 1.888], [3.777, 8.011, 1.888], [2.518, 3.561, 1.888], [1.259, 0.89, 1.888], [2.518, 7.121, 1.888], [1.259, 4.451, 1.888], [2.518, 0.0, 1.888], [1.259, 8.011, 1.888], [1.259, 5.341, 3.147], [0.0, 2.67, 3.147], [1.259, 8.902, 3.147], [0.0, 6.231, 3.147], [1.259, 1.78, 3.147], [0.0, 9.792, 3.147], [3.777, 5.341, 3.147], [2.518, 2.67, 3.147], [3.777, 8.902, 3.147], [2.518, 6.231, 3.147], [3.777, 1.78, 3.147], [2.518, 9.792, 3.147], [1.258, 4.45, 4.406], [3.776, 0.891, 4.408], [3.774, 4.456, 4.409], [5.032, 3.565, 4.401], [1.258, 0.89, 4.41], [2.518, 3.563, 4.403], [2.517, 0.001, 4.406], [3.779, 8.016, 4.409], [1.26, 8.012, 4.411], [2.521, 7.126, 4.403], [5.036, 7.122, 4.406], [5.035, 0.001, 4.405], [3.775, 1.787, 5.659], [2.515, 2.672, 5.662], [5.037, 2.67, 5.656], [1.264, 5.343, 5.665], [3.778, 5.351, 5.668], [1.26, 1.782, 5.668], [0.007, 6.231, 5.664], [3.781, 8.903, 5.672], [2.518, 6.236, 5.662], [2.522, 9.791, 5.672], [1.262, 8.906, 5.676], [5.039, 9.791, 5.669], [1.257, 4.445, 6.919], [3.776, 4.447, 6.921], [2.518, 3.561, 6.918], [3.778, 0.89, 6.919], [5.034, 3.56, 6.911], [1.263, 0.884, 6.932], [3.779, 8.01, 6.93], [5.037, 10.684, 6.93], [5.038, 7.12, 6.924], [2.523, 10.681, 6.935], [2.522, 7.116, 6.929], [1.264, 8.007, 6.942], [3.776, 1.804, 8.161], [1.256, 5.357, 8.181], [1.254, 1.811, 8.179], [2.514, 2.676, 8.193], [3.774, 5.359, 8.184], [5.033, 2.684, 8.187], [3.775, 8.916, 8.195], [2.514, 6.226, 8.214], [-0.0, 6.228, 8.207], [1.259, 8.93, 8.219], [5.029, 9.798, 8.228], [2.522, 9.804, 8.24], [-0.013, 4.2, 9.55], [2.51, 4.191, 9.559], [5.018, 0.752, 9.541], [2.535, 0.772, 9.559], [2.564, 7.774, 9.555], [4.996, 7.771, 9.561], [3.787, 2.078, 11.915], [3.757, 10.088, 11.733], [3.746, 4.792, 11.864], [1.219, 3.416, 11.895], [1.246, 8.755, 11.924], [1.228, 6.112, 11.865], [3.795, 7.46, 12.01], [1.235, 0.79, 11.945], [0.194, 7.443, 14.234], [0.146, 2.101, 14.2], [2.688, 8.785, 14.203], [2.679, 3.439, 14.193], [2.676, 6.104, 14.215], [2.689, 0.762, 14.178], [0.16, 4.774, 14.199], [0.152, 10.112, 14.162], [1.611, 4.773, 16.499], [1.565, 10.113, 16.464], [4.104, 6.112, 16.52], [4.117, 0.77, 16.484], [4.114, 3.435, 16.507], [4.105, 8.77, 16.496], [1.597, 2.1, 16.501], [1.605, 7.444, 16.536]]}}, {"contact_face": "(101)", "contact_strains_percent": [3.3, -3.0], "area_angstrom2": 53.8, "formula": "C156Al36Ta9", "electron_barrier_eV": 4.33, "hole_barrier_eV": 0.97, "interface_energy_J_per_m2": 3.77, "rough_electron_barriers_at_the_semiconductors_upper_and_lower_faces_from_the_field_in_its_middle_eV": [4.48, 4.18], "k_mesh": [6, 4, 1], "largest_force_eV_per_angstrom": 0.205, "relaxation_settled": true, "thickest_mixed_layer_angstrom": 0.0, "contact_atoms": 45, "contact_atoms_over_3.6_angstrom_from_the_semiconductors": 27, "structure_from_the_learned_potential": {"lattice_angstrom": [[5.035, 0.0, 0.0], [0.0, 10.682, 0.0], [1.39, -2.608, 29.937]], "species": ["Ta", "Ta", "Ta", "Al", "Al", "Al", "Al", "Al", "Al", "Al", "Al", "Al", "C", "C", "C", "C", "C", "C", "C", "C", "C", "C", "C", "C", "C", "C", "C", "C", "C", "C", "C", "C", "C", "C", "C", "C", "C", "C", "C", "C", "C", "C", "C", "C", "C", "C", "C", "C", "C", "C", "C", "C", "C", "C", "C", "C", "C", "C", "C", "C", "C", "C", "C", "C", "C", "C", "C", "C", "C", "C", "C", "C", "C", "C", "C", "C", "C", "C", "C", "C", "C", "C", "C", "C", "C", "C", "C", "C", "C", "C", "C", "C", "C", "C", "C", "C", "C", "C", "C", "C", "C", "C", "C", "C", "C", "C", "C", "C", "C", "C", "C", "C", "C", "C", "C", "C", "C", "C", "C", "C", "C", "C", "C", "C", "C", "C", "C", "C", "C", "C", "C", "C", "C", "C", "C", "C", "C", "C", "C", "C", "C", "C", "C", "C", "C", "C", "C", "C", "C", "C", "C", "C", "C", "C", "C", "C", "C", "C", "C", "C", "C", "C", "C", "C", "C", "C", "C", "C", "Al", "Al", "Al", "Al", "Al", "Al", "Al", "Al", "Al", "Ta", "Ta", "Ta", "Al", "Al", "Al", "Al", "Al", "Al", "Al", "Al", "Al", "Ta", "Ta", "Ta", "Al", "Al", "Al", "Al", "Al", "Al", "Al", "Al", "Al"], "cartesian_positions_angstrom": [[1.907, 5.902, -12.089], [0.306, 2.431, -12.071], [3.699, 9.551, -12.002], [1.225, 10.644, -11.394], [2.853, 3.466, -11.304], [4.428, 7.02, -11.335], [3.91, 1.01, -10.205], [0.154, 4.932, -9.943], [4.998, 9.035, -9.59], [2.519, 9.142, -9.574], [2.613, 5.669, -9.522], [1.169, 2.405, -9.473], [3.776, 4.403, -8.241], [2.504, 3.566, -8.217], [3.765, 0.824, -8.188], [5.03, 7.169, -8.199], [1.262, 7.988, -8.197], [2.53, 7.142, -8.184], [0.031, 3.596, -8.196], [1.246, 0.838, -8.18], [5.026, 10.664, -8.174], [2.504, 10.67, -8.167], [1.281, 4.478, -8.162], [3.777, 8.02, -8.159], [5.033, 6.238, -6.96], [3.781, 5.347, -6.955], [3.778, 1.784, -6.968], [2.523, 2.662, -6.95], [5.035, 2.673, -6.947], [1.264, 5.374, -6.923], [2.525, 6.245, -6.915], [1.256, 1.784, -6.934], [1.255, 8.898, -6.906], [5.039, 9.782, -6.905], [2.509, 9.781, -6.902], [3.777, 8.912, -6.893], [3.775, 4.45, -5.682], [2.518, 3.561, -5.673], [-0.001, 3.564, -5.673], [1.26, 4.453, -5.671], [1.257, 8.009, -5.652], [3.778, 0.896, -5.672], [5.037, 7.123, -5.662], [0.001, 10.693, -5.659], [2.518, 7.122, -5.65], [2.515, 0.011, -5.661], [1.258, 0.899, -5.667], [3.777, 8.005, -5.656], [3.777, 5.336, -4.407], [3.778, 1.785, -4.409], [5.037, 2.673, -4.408], [2.518, 2.67, -4.408], [5.033, 6.227, -4.408], [1.257, 5.338, -4.406], [1.251, 8.907, -4.395], [2.519, 6.225, -4.4], [1.258, 1.78, -4.405], [3.77, 8.898, -4.403], [2.513, 9.796, -4.403], [5.025, 9.795, -4.403], [0.0, 7.121, -3.147], [3.777, 4.451, -3.147], [0.0, 0.0, -3.147], [3.777, 8.011, -3.147], [0.0, 3.561, -3.147], [3.777, 0.89, -3.147], [2.518, 7.121, -3.147], [1.259, 4.451, -3.147], [2.518, 0.0, -3.147], [1.259, 8.011, -3.147], [2.518, 3.561, -3.147], [1.259, 0.89, -3.147], [1.259, 8.902, -1.888], [0.0, 6.231, -1.888], [1.259, 1.78, -1.888], [0.0, 9.792, -1.888], [1.259, 5.341, -1.888], [0.0, 2.67, -1.888], [3.777, 8.902, -1.888], [2.518, 6.231, -1.888], [3.777, 1.78, -1.888], [2.518, 9.792, -1.888], [3.777, 5.341, -1.888], [2.518, 2.67, -1.888], [2.518, 0.0, -0.629], [1.259, 8.011, -0.629], [2.518, 3.561, -0.629], [1.259, 0.89, -0.629], [2.518, 7.121, -0.629], [1.259, 4.451, -0.629], [0.0, 0.0, -0.629], [3.777, 8.011, -0.629], [0.0, 3.561, -0.629], [3.777, 0.89, -0.629], [0.0, 7.121, -0.629], [3.777, 4.451, -0.629], [3.777, 1.78, 0.629], [2.518, 9.792, 0.629], [3.777, 5.341, 0.629], [2.518, 2.67, 0.629], [3.777, 8.902, 0.629], [2.518, 6.231, 0.629], [1.259, 1.78, 0.629], [0.0, 9.792, 0.629], [1.259, 5.341, 0.629], [0.0, 2.67, 0.629], [1.259, 8.902, 0.629], [0.0, 6.231, 0.629], [0.0, 3.561, 1.888], [3.777, 0.89, 1.888], [0.0, 7.121, 1.888], [3.777, 4.451, 1.888], [0.0, 0.0, 1.888], [3.777, 8.011, 1.888], [2.518, 3.561, 1.888], [1.259, 0.89, 1.888], [2.518, 7.121, 1.888], [1.259, 4.451, 1.888], [2.518, 0.0, 1.888], [1.259, 8.011, 1.888], [1.259, 5.341, 3.147], [0.0, 2.67, 3.147], [1.259, 8.902, 3.147], [0.0, 6.231, 3.147], [1.259, 1.78, 3.147], [0.0, 9.792, 3.147], [3.777, 5.341, 3.147], [2.518, 2.67, 3.147], [3.777, 8.902, 3.147], [2.518, 6.231, 3.147], [3.777, 1.78, 3.147], [2.518, 9.792, 3.147], [2.514, 7.124, 4.393], [3.769, 8.011, 4.396], [5.034, 7.129, 4.398], [1.26, 8.015, 4.399], [3.781, 4.455, 4.406], [5.039, 0.003, 4.399], [1.262, 4.452, 4.408], [5.038, 3.56, 4.405], [1.261, 0.903, 4.414], [2.52, 0.012, 4.41], [2.522, 3.556, 4.418], [3.782, 0.897, 4.423], [2.525, 6.237, 5.649], [5.032, 9.771, 5.639], [0.008, 6.238, 5.657], [3.77, 8.9, 5.651], [3.787, 5.357, 5.655], [1.266, 5.36, 5.657], [1.259, 8.899, 5.664], [2.514, 9.795, 5.669], [0.008, 2.68, 5.683], [1.26, 1.786, 5.694], [2.524, 2.666, 5.721], [3.783, 1.792, 5.714], [5.031, 10.646, 6.882], [2.517, 7.13, 6.907], [3.791, 4.466, 6.922], [3.765, 8.004, 6.924], [1.275, 4.471, 6.924], [5.032, 7.151, 6.931], [0.016, 3.618, 6.942], [1.256, 8.002, 6.939], [1.235, 0.862, 6.946], [2.532, 3.628, 6.941], [3.8, 0.847, 6.972], [2.508, 0.034, 6.984], [0.192, 2.028, 8.259], [3.809, 6.012, 8.315], [3.655, 9.522, 8.324], [1.334, 6.119, 8.332], [1.078, 9.608, 8.327], [2.442, 3.471, 8.958], [3.577, 1.107, 10.072], [0.117, 4.572, 10.171], [2.046, 8.189, 10.202], [2.684, 5.643, 10.776], [4.545, 9.348, 10.832], [1.076, 2.166, 10.912], [3.641, 3.162, 11.778], [0.307, 6.769, 11.685], [2.044, 10.344, 11.727], [1.235, 4.233, 12.639], [2.99, 7.778, 12.611], [4.614, 0.667, 12.615], [3.821, 5.267, 13.48], [0.51, 8.827, 13.469], [2.149, 1.708, 13.513], [1.384, 6.317, 14.362], [3.087, 9.876, 14.36], [4.728, 2.755, 14.362], [2.278, 3.804, 15.237], [3.982, 7.364, 15.242], [0.626, 0.236, 15.216], [4.846, 4.847, 16.116], [1.528, 8.401, 16.089], [3.202, 1.278, 16.099], [2.456, 5.851, 17.021], [4.153, 9.463, 16.953], [0.744, 2.314, 16.955]]}, "structure_relaxed_in_r2scan": {"lattice_angstrom": [[5.035, 0.0, 0.0], [0.0, 10.682, 0.0], [1.48, -2.838, 29.95]], "species": ["Ta", "Ta", "Ta", "Al", "Al", "Al", "Al", "Al", "Al", "Al", "Al", "Al", "C", "C", "C", "C", "C", "C", "C", "C", "C", "C", "C", "C", "C", "C", "C", "C", "C", "C", "C", "C", "C", "C", "C", "C", "C", "C", "C", "C", "C", "C", "C", "C", "C", "C", "C", "C", "C", "C", "C", "C", "C", "C", "C", "C", "C", "C", "C", "C", "C", "C", "C", "C", "C", "C", "C", "C", "C", "C", "C", "C", "C", "C", "C", "C", "C", "C", "C", "C", "C", "C", "C", "C", "C", "C", "C", "C", "C", "C", "C", "C", "C", "C", "C", "C", "C", "C", "C", "C", "C", "C", "C", "C", "C", "C", "C", "C", "C", "C", "C", "C", "C", "C", "C", "C", "C", "C", "C", "C", "C", "C", "C", "C", "C", "C", "C", "C", "C", "C", "C", "C", "C", "C", "C", "C", "C", "C", "C", "C", "C", "C", "C", "C", "C", "C", "C", "C", "C", "C", "C", "C", "C", "C", "C", "C", "C", "C", "C", "C", "C", "C", "C", "C", "C", "C", "C", "C", "Al", "Al", "Al", "Al", "Al", "Al", "Al", "Al", "Al", "Ta", "Ta", "Ta", "Al", "Al", "Al", "Al", "Al", "Al", "Al", "Al", "Al", "Ta", "Ta", "Ta", "Al", "Al", "Al", "Al", "Al", "Al", "Al", "Al", "Al"], "cartesian_positions_angstrom": [[1.923, 6.007, -12.127], [0.274, 2.536, -12.085], [3.681, 9.647, -12.013], [1.205, 10.762, -11.385], [2.82, 3.558, -11.326], [4.467, 7.063, -11.305], [3.836, 1.112, -10.217], [0.132, 4.755, -10.05], [4.979, 9.127, -9.543], [2.523, 9.13, -9.534], [2.563, 5.697, -9.519], [1.193, 2.359, -9.458], [3.776, 4.402, -8.244], [2.497, 3.567, -8.212], [3.773, 0.811, -8.197], [5.019, 7.208, -8.125], [1.244, 8.002, -8.175], [2.515, 7.153, -8.166], [0.038, 3.589, -8.199], [1.264, 0.816, -8.169], [5.039, 10.666, -8.157], [2.514, 10.648, -8.154], [1.278, 4.489, -8.167], [3.772, 8.02, -8.141], [5.029, 6.221, -6.964], [3.775, 5.34, -6.958], [3.781, 1.78, -6.976], [2.52, 2.65, -6.96], [5.043, 2.658, -6.95], [1.264, 5.371, -6.926], [2.521, 6.242, -6.915], [1.262, 1.768, -6.928], [1.254, 8.913, -6.89], [5.032, 9.779, -6.894], [2.515, 9.782, -6.891], [3.774, 8.916, -6.872], [3.779, 4.442, -5.685], [2.518, 3.56, -5.688], [0.003, 3.558, -5.682], [1.259, 4.453, -5.676], [1.258, 8.004, -5.653], [3.777, 0.894, -5.676], [5.033, 7.126, -5.664], [0.002, 10.696, -5.656], [2.52, 7.119, -5.652], [2.515, 0.009, -5.653], [1.261, 0.897, -5.657], [3.775, 8.005, -5.645], [3.777, 5.338, -4.413], [3.775, 1.787, -4.413], [5.034, 2.672, -4.411], [2.518, 2.674, -4.416], [5.034, 6.226, -4.413], [1.258, 5.339, -4.407], [1.258, 8.909, -4.397], [2.518, 6.226, -4.403], [1.259, 1.788, -4.403], [3.778, 8.904, -4.394], [2.522, 9.795, -4.401], [5.032, 9.796, -4.403], [0.0, 7.121, -3.147], [3.777, 4.451, -3.147], [0.0, 0.0, -3.147], [3.777, 8.011, -3.147], [0.0, 3.561, -3.147], [3.777, 0.89, -3.147], [2.518, 7.121, -3.147], [1.259, 4.451, -3.147], [2.518, 0.0, -3.147], [1.259, 8.011, -3.147], [2.518, 3.561, -3.147], [1.259, 0.89, -3.147], [1.259, 8.902, -1.888], [0.0, 6.231, -1.888], [1.259, 1.78, -1.888], [0.0, 9.792, -1.888], [1.259, 5.341, -1.888], [0.0, 2.67, -1.888], [3.777, 8.902, -1.888], [2.518, 6.231, -1.888], [3.777, 1.78, -1.888], [2.518, 9.792, -1.888], [3.777, 5.341, -1.888], [2.518, 2.67, -1.888], [2.518, 0.0, -0.629], [1.259, 8.011, -0.629], [2.518, 3.561, -0.629], [1.259, 0.89, -0.629], [2.518, 7.121, -0.629], [1.259, 4.451, -0.629], [0.0, 0.0, -0.629], [3.777, 8.011, -0.629], [0.0, 3.561, -0.629], [3.777, 0.89, -0.629], [0.0, 7.121, -0.629], [3.777, 4.451, -0.629], [3.777, 1.78, 0.629], [2.518, 9.792, 0.629], [3.777, 5.341, 0.629], [2.518, 2.67, 0.629], [3.777, 8.902, 0.629], [2.518, 6.231, 0.629], [1.259, 1.78, 0.629], [0.0, 9.792, 0.629], [1.259, 5.341, 0.629], [0.0, 2.67, 0.629], [1.259, 8.902, 0.629], [0.0, 6.231, 0.629], [0.0, 3.561, 1.888], [3.777, 0.89, 1.888], [0.0, 7.121, 1.888], [3.777, 4.451, 1.888], [0.0, 0.0, 1.888], [3.777, 8.011, 1.888], [2.518, 3.561, 1.888], [1.259, 0.89, 1.888], [2.518, 7.121, 1.888], [1.259, 4.451, 1.888], [2.518, 0.0, 1.888], [1.259, 8.011, 1.888], [1.259, 5.341, 3.147], [0.0, 2.67, 3.147], [1.259, 8.902, 3.147], [0.0, 6.231, 3.147], [1.259, 1.78, 3.147], [0.0, 9.792, 3.147], [3.777, 5.341, 3.147], [2.518, 2.67, 3.147], [3.777, 8.902, 3.147], [2.518, 6.231, 3.147], [3.777, 1.78, 3.147], [2.518, 9.792, 3.147], [2.517, 7.126, 4.391], [3.773, 8.009, 4.398], [5.037, 7.132, 4.4], [1.263, 8.012, 4.401], [3.779, 4.45, 4.406], [5.033, 0.005, 4.404], [1.258, 4.446, 4.408], [5.034, 3.561, 4.407], [1.257, 0.896, 4.416], [2.515, 0.011, 4.414], [2.519, 3.56, 4.422], [3.774, 0.894, 4.422], [2.519, 6.234, 5.641], [5.029, 9.765, 5.637], [0.002, 6.236, 5.655], [3.772, 8.895, 5.651], [3.78, 5.356, 5.648], [1.26, 5.36, 5.65], [1.26, 8.9, 5.661], [2.514, 9.789, 5.67], [-0.003, 2.678, 5.677], [1.25, 1.786, 5.691], [2.513, 2.664, 5.717], [3.776, 1.793, 5.714], [5.019, 10.636, 6.885], [2.525, 7.128, 6.897], [3.782, 4.468, 6.913], [3.776, 8.001, 6.928], [1.255, 4.465, 6.914], [5.044, 7.146, 6.924], [-0.001, 3.621, 6.928], [1.269, 8.013, 6.941], [1.226, 0.86, 6.935], [2.516, 3.63, 6.946], [3.796, 0.852, 6.955], [2.506, 0.023, 6.976], [0.211, 2.045, 8.24], [3.807, 6.009, 8.27], [3.662, 9.488, 8.284], [1.351, 6.041, 8.281], [1.094, 9.616, 8.314], [2.544, 3.34, 8.959], [3.584, 0.994, 10.086], [0.174, 4.447, 10.16], [1.997, 8.084, 10.205], [2.733, 5.54, 10.803], [4.507, 9.197, 10.86], [1.108, 2.053, 10.918], [3.691, 3.055, 11.768], [0.34, 6.64, 11.695], [2.049, 10.231, 11.739], [1.29, 4.112, 12.645], [3.02, 7.648, 12.61], [4.626, 0.55, 12.605], [3.873, 5.142, 13.502], [0.534, 8.7, 13.482], [2.193, 1.586, 13.509], [1.434, 6.194, 14.373], [3.119, 9.744, 14.372], [4.79, 2.638, 14.364], [2.344, 3.684, 15.236], [4.026, 7.233, 15.242], [0.671, 0.117, 15.211], [4.93, 4.723, 16.145], [1.567, 8.283, 16.098], [3.256, 1.151, 16.093], [2.52, 5.711, 17.052], [4.207, 9.326, 16.967], [0.813, 2.176, 16.959]]}}], "notes_on_the_results": {"notes": ["the search could add or remove atoms at the chemical potentials given, as if from a reservoir, and the interface energy includes what that gained; had the two crystals been their only source, with pure elements left over, the same cells would give 3.98 J/m², or less if those elements reacted in turn"]}, "run_times": ["structure search with the learned potential PET-MAD, 3 runs (126 to 212 atoms): 1,028 to 1,579 s each on 16 vCPUs (AMD EPYC).", "r²SCAN relaxation in our DFT code, 2 runs (201 to 212 atoms): 463 to 539 s each on 16 vCPUs (AMD EPYC).", "r²SCAN single point in our DFT code (212 atoms): 814 s on 16 vCPUs (AMD EPYC).", "r²SCAN single point in our DFT code (201 atoms): 194 s on 16 vCPUs (AMD EPYC)."]}